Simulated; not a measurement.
{"capacitor": "A film of tetragonal (P4mm) PbTiO₃ (001), 17 cation planes thick, ending in PbO, at the polar bulk's lattice, between Al(001) electrodes", "model": "It's a periodic stack at 0 K, which starts as one domain with abrupt, coherent interfaces, though the search may move their outermost anions. One slab of the electrode joins the film's top to the next image's bottom, which shorts the capacitor. The cell's area is 15.0 Å², each plane has 1 of the film's cations, and the electrodes are strained onto it. All but three planes at each face of the film move sideways as one, so in its middle the octahedra can't tilt, nor the film polarise in its plane. Each electrode is centred on the fourfold axis of a simple perovskite's cell, and the stack is held to whatever symmetry it has.", "method": "Plane-wave PAW DFT in VASP 6.6.1 at 520 eV, with 6 irreducible k-points, Gaussian smearing of 0.15 eV and no spin. For each face the learned potential PET-MAD proposed structures, from the registries that keep a simple perovskite's fourfold axis, at one orientation of the electrode. The whole stack's atoms and its third cell vector were then relaxed in r²SCAN+rVV10, with PET-MAD proposing the steps. Every other method is a single point on that structure. A barrier is the distance from the Fermi level to the film's band edge, extrapolated to its outermost cations along the straight line of the electrostatic potential at its middle's atoms, whose slope is the field. In a polar (001) fluorite that line is fitted with a tail from each face, which falls to 31% a plane, so its field is the one that the middle would have without the faces' distortions. r²SCAN+rVV10's edges are those of a crystal that repeats the film's middle, on a Γ-centred mesh and without spin–orbit coupling. Each other method's edges are those, moved by its difference from r²SCAN+rVV10 in the bulk. r²SCAN+rVV10, PBEsol, LDA and RPBE, whose gaps are too small, are each self-consistent in the whole stack, as is TASK, whose gap is wider. The values with HSE06's edges keep r²SCAN+rVV10's potential and Fermi level in the stack. HSE06's shift of the bulk's edges is calculated with the PAW file Pb_d, and everything else with Pb_d_GW. The polarisation is the Berry phase of the crystal that repeats the middle, and the displacement field adds the electrons' response to the film's field, by PBEsol's optical permittivity. A layer's offset is null where it lacks a fifth or more of the bulk's anions. A contact is a pair within 1.2 times the sum of its covalent radii, and isn't a bond where anions lie between two metals.", "known_errors": "These ideal interfaces miss our marks against measured ones, which are rough, oxidised and full of defects. Our 52 barriers with HSE06's edges are a mean of 0.6 eV (28%) off, counting three that we couldn't calculate as wholly wrong, and their changes between electrodes 0.47 eV (94%), with 71% of signs right. In GaN the Fermi level always came out too near the valence band, by up to 1.2 eV. In our own tests, HSE06 in the whole stack differed from its edges alone by a mean of 0.15 eV, and by up to 0.7 (25%). An electrode twice as thick moved two stacks' barriers by up to 0.07 eV (3%), and Quantum ESPRESSO matched VASP's PBEsol barriers to a mean of 0.01 eV (under 1%). The barriers' changes on switching also miss our mark. Eight are a mean of 0.7 eV (130%) from measured ones, which is worse than guessing no change. SrRuO₃'s screening length on BaTiO₃ is 2.1 and 3.4 times two measured ones. An electrode twice as thick moved two stacks' changes by 0.05 eV (14 and 10%). Faces of nearly the same energy can have very different barriers, and the search can miss a lower one. Between HfO₂, Hf₀.₅Zr₀.₅O₂ and ZrO₂ on one electrode, beyond the usual shift between those films, 30% of the barriers differed by over 0.25 eV (14% of their mean), and the worst by 2.5 eV, which can reverse the change on switching. So such a difference may come from the face that was found, and not from the film or electrode.", "numerical_checks": "The relaxation took 10 DFT points, and left a largest force of 0.019 eV/Å. A single point with spin ended with no moment over 0.05 µB. A finer k-mesh moves PBEsol's barriers by up to 0.119 eV (7.0% of its gap), and the voltage across the film from -0.359 to -0.307 V (by 14%).", "doubts": ["Some of these results are doubtful; see the notes after them."], "the_film's_bulk": {"lattice": "stress-free", "atoms_in_its_cell": 5, "that_cell's_r²SCAN+rVV10_edges_A": [3.879, 3.879, 4.179], "angles_deg": [90.0, 90.0, 90.0], "gaps_eV": {"r²SCAN+rVV10": 2.04, "PBEsol": 1.7, "LDA": 1.64, "RPBE": 1.78, "TASK": 2.55, "HSE06": 2.94}, "the_polar_phase's_r²SCAN+rVV10_polarisation_across_the_film_uC_per_cm2": 91.8, "its_PBEsol_optical_permittivity": 6.77}, "the_electrodes": {"crystal": "fcc Al", "face": "Al(001)", "r²SCAN+rVV10_bulk_a_b_c_A": [3.984, 3.984, 3.984], "principal_strains_to_fit_the_film_percent": [-2.6, -2.6], "atomic_planes": 5, "atoms_in_its_first_plane": {"Al": 2}}, "on_switching": {"about": "The downward state is the upward one inverted. Each electrode keeps one registry in both polarities, but its bonding can change. The effective screening length is ε₀ times the barrier's change over the displacement field's, and is negative where that bonding outweighs the imperfect screening.", "either_electrode": {"electron_barrier_with_the_polarisation_pointing_away_less_towards_it_eV": {"r²SCAN+rVV10": 0.4, "PBEsol": 0.36, "LDA": 0.33, "RPBE": 0.41, "TASK": 0.49, "the_methods_agree_in_sign": "yes", "PBEsol_on_a_finer_k-mesh": 0.31}, "r²SCAN+rVV10_effective_screening_length_A": 0.02}}, "polarised_upwards": {"outcome": "It stays polar, with 96% of the bulk's polarisation across its middle.", "between_the_outermost_cation_planes_A": 33.35, "barriers_at_the_bottom_and_top_eV": {"HSE06's edges on r²SCAN+rVV10's line-up": {"for_electrons": [1.06, 0.66], "for_holes": [1.88, 2.27]}, "r²SCAN+rVV10": {"for_electrons": [0.53, 0.14], "for_holes": [1.5, 1.9]}, "PBEsol": {"for_electrons": [0.4, 0.04], "for_holes": [1.29, 1.65]}, "LDA": {"for_electrons": [0.33, 0.0], "for_holes": [1.3, 1.64]}, "RPBE": {"for_electrons": [0.46, 0.05], "for_holes": [1.32, 1.73]}, "TASK": {"for_electrons": [0.7, 0.21], "for_holes": [1.85, 2.33]}, "PBEsol_on_a_finer_k-mesh": {"for_electrons": [0.47, 0.16], "for_holes": [1.22, 1.53]}}, "upward_field_in_the_film_MV_per_cm": {"r²SCAN+rVV10": -1.2, "PBEsol": -1.1, "LDA": -1.0, "RPBE": -1.2, "TASK": -1.5}, "r²SCAN+rVV10_in_the_middle": {"upward_polarisation_of_its_structure_at_no_field_uC_per_cm2": 88.5, "upward_displacement_field_uC_per_cm2": 87.7, "strain_across_the_film_percent": -0.3}, "r²SCAN+rVV10_cation_planes_from_the_bottom": {"height_A": [0.0, 1.93, 4.15, 6.09, 8.32, 10.26, 12.48, 14.42, 16.65, 18.59, 20.81, 22.75, 24.98, 26.91, 29.14, 31.08, 33.35], "cations'_offset_above_their_layer's_anions_A": [0.62, 0.32, 0.45, 0.33, 0.45, 0.33, 0.45, 0.33, 0.45, 0.33, 0.45, 0.33, 0.45, 0.33, 0.45, 0.33, 0.48], "that_offset_in_the_bulk_A": [0.47, 0.34, 0.47, 0.34, 0.47, 0.34, 0.47, 0.34, 0.47, 0.34, 0.47, 0.34, 0.47, 0.34, 0.47, 0.34, 0.47], "states_at_the_Fermi_level_per_eV_and_cation": [0.039, 0.014, 0.0018, 0.00081, 5.4e-05, 3.9e-05, 2.6e-06, 2.6e-06, 3.7e-07, 7.9e-06, 3.8e-06, 0.00013, 0.00018, 0.0028, 0.0095, 0.049, 0.23], "cations'_mean_Bader_charge_e": [1.3, 2.28, 1.43, 2.29, 1.43, 2.29, 1.43, 2.29, 1.43, 2.29, 1.43, 2.29, 1.43, 2.29, 1.43, 2.29, 0.92]}, "r²SCAN+rVV10_interfaces": {"bottom": {"outermost_cations_to_the_electrode's_first_plane_A": 2.73, "that_plane's_buckling_A": 0.74, "outermost_non-metals'_heights_beyond_those_cations_A": {"O": [0.62]}, "contacts_from_the_film_to_the_electrode": [{"pair": "O–Al", "per_nm2": 6.6, "shortest_and_mean_A": [1.74, 1.74]}, {"pair": "Pb–Al", "per_nm2": 6.6, "shortest_and_mean_A": [3.1, 3.1]}], "Bader_charge_of_the_electrode's_nearer_half_e_per_nm2": 4.95, "outermost_non-metals'_mean_Bader_charges_e": {"O": -1.49}, "search": "Of 4 structures relaxed on PET-MAD, no other was distinct and low enough to try in DFT."}, "top": {"outermost_cations_to_the_electrode's_first_plane_A": 2.82, "that_plane's_buckling_A": 0.16, "outermost_non-metals'_heights_beyond_those_cations_A": {"O": [-0.48]}, "contacts_from_the_film_to_the_electrode": [{"pair": "Pb–Al", "per_nm2": 6.6, "shortest_and_mean_A": [2.9, 2.9]}], "Bader_charge_of_the_electrode's_nearer_half_e_per_nm2": -0.45, "outermost_non-metals'_mean_Bader_charges_e": {"O": -1.17}, "search": "Of 4 structures relaxed on PET-MAD, no other was distinct and low enough to try in DFT."}}, "r²SCAN+rVV10_structure": {"formula": "Pb9O25Ti8Al10", "cell_A": [[3.879, 0.0, 0.0], [0.0, 3.879, 0.0], [0.0, 0.0, 47.295]], "atoms_x_y_z_A": "Al 1.94 0.00 -4.95; Al 0.00 1.94 -4.95; Al 0.00 0.00 -3.10; Al 1.94 1.94 -2.36; O 1.94 1.94 -0.62; Pb 0.00 0.00 0.00; O 1.94 0.00 1.61; O 0.00 1.94 1.61; Ti 1.94 1.94 1.93; O 1.94 1.94 3.70; Pb 0.00 0.00 4.15; O 1.94 0.00 5.76; O 0.00 1.94 5.76; Ti 1.94 1.94 6.09; O 1.94 1.94 7.87; Pb 0.00 0.00 8.32; O 1.94 0.00 9.93; O 0.00 1.94 9.93; Ti 1.94 1.94 10.26; O 1.94 1.94 12.03; Pb 0.00 0.00 12.48; O 1.94 0.00 14.09; O 0.00 1.94 14.09; Ti 1.94 1.94 14.42; O 1.94 1.94 16.20; Pb 0.00 0.00 16.65; O 1.94 0.00 18.26; O 0.00 1.94 18.26; Ti 1.94 1.94 18.59; O 1.94 1.94 20.36; Pb 0.00 0.00 20.81; O 1.94 0.00 22.42; O 0.00 1.94 22.42; Ti 1.94 1.94 22.75; O 1.94 1.94 24.53; Pb 0.00 0.00 24.98; O 1.94 0.00 26.59; O 0.00 1.94 26.59; Ti 1.94 1.94 26.91; O 1.94 1.94 28.69; Pb 0.00 0.00 29.14; O 1.94 0.00 30.75; O 0.00 1.94 30.75; Ti 1.94 1.94 31.08; O 1.94 1.94 32.87; Pb 0.00 0.00 33.35; Al 1.94 1.94 36.10; Al 0.00 0.00 36.26; Al 1.94 0.00 38.23; Al 0.00 1.94 38.23; Al 0.00 0.00 40.25; Al 1.94 1.94 40.28"}}, "notes_on_the_results": {"doubts": ["In this stack, a finer k-mesh moves PBEsol's barriers by up to 0.119 eV (7.0% of its gap), and the voltage across the film from -0.359 to -0.307 V (by 14%).", "In this stack, in r²SCAN+rVV10 a band edge at a face is within 0.3 eV of the Fermi level or past it, so carriers may spill into the film and screen it more than they would with the true gap."]}, "run_times": ["r²SCAN+rVV10 relaxation of the film's bulk crystal in VASP (5 atoms): 538 s on 32 vCPUs (AMD EPYC).", "r²SCAN+rVV10, PBEsol, LDA, RPBE, TASK band edges of the film's bulk crystal in VASP (5 atoms): 48 s on 32 vCPUs (AMD EPYC).", "r²SCAN+rVV10, HSE06 band edges of the film's bulk crystal in VASP (5 atoms): 689 s on 32 vCPUs (AMD EPYC).", "r²SCAN+rVV10 Berry phases and PBEsol optical permittivity of the film's bulk crystal in VASP (5 atoms): 880 s on 32 vCPUs (AMD EPYC).", "r²SCAN+rVV10 relaxation of an electrode's bulk crystal in VASP (4 atoms): 194 s on 16 vCPUs (AMD EPYC).", "search for an interface's structure with the learned potential PET-MAD, 2 runs (27 atoms): 27 to 28 s each on 8 vCPUs (AMD EPYC).", "first relaxation of a capacitor with the learned potential PET-MAD (52 atoms): 12 s on 8 vCPUs (Intel Xeon).", "r²SCAN+rVV10 relaxation of a capacitor in VASP, with steps from PET-MAD (52 atoms): 1,561 s on 32 vCPUs (AMD EPYC).", "r²SCAN+rVV10 single point of a capacitor in VASP, with Bader charges by critic2 (52 atoms): 288 s on 32 vCPUs (Intel Xeon).", "PBEsol, LDA, RPBE single points of a capacitor in VASP (52 atoms): 259 s on 32 vCPUs (Intel Xeon).", "PBEsol single point of a capacitor in VASP (52 atoms): 313 s on 32 vCPUs (Intel Xeon).", "r²SCAN+rVV10 single point of a capacitor with spin in VASP (52 atoms): 669 s on 32 vCPUs (AMD EPYC).", "TASK single point of a capacitor in VASP (52 atoms): 325 s on 32 vCPUs (AMD EPYC).", "r²SCAN+rVV10 band edges and Berry phase of a crystal that repeats the film's middle in VASP (5 atoms): 124 s on 32 vCPUs (AMD EPYC)."]}